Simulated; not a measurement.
{"formula": "C2H6BaN8O4", "space_group": "C2/c", "property": "vacancy", "of": {"defect": "N vacancy", "charge": 0}, "method": {"name": "r²SCAN+rVV10 supercell, relaxed in a fixed cell", "program": "dft", "known_error": "In 25 pure metals the vacancy's energy was 0.3 eV from the measured one on average and up to 1.1 eV off, and five vacancies other than O's in compounds with a gap were 0.2 to 1.1 eV too low; no alloy or metallic compound was checked, and of magnetic compounds only two oxides, whose O vacancies were 0.3 and 0.9 eV too high."}, "notes": ["Only the neutral defect was calculated, though in a crystal with a gap a charged one may cost less.", "An element's sites are numbered in the order in which the structure lists them.", "The remaining notes are on the crystal's structure and ground state.", "The gap in r²SCAN+rVV10 is typically 20 to 30% too narrow, by our tests."], "values": {"formation_energy_with_its_atom_put_in_its_element_eV": null, "element_as": null, "change_of_net_moment_muB": null}, "structure": {"cell": {"a": 15.451, "b": 6.156, "c": 9.143, "beta": 107.06}, "sites": [["Ba", "4e", 0, 0.1416, 0.25], ["C", "8f", 0.1931, 0.4619, 0.8533], ["O", "8f", 0.0101, 0.2451, 0.5673], ["O", "8f", 0.1077, 0.4836, 0.8116], ["N", "8f", 0.1644, 0.0228, 0.0072], ["N", "8f", 0.1678, 0.0971, 0.1413], ["N", "8f", 0.2461, 0.387, 0.7707], ["N", "8f", 0.25, 0.4878, 0.4921], ["H", "8f", 0.044, 0.3188, 0.9234], ["H", "8f", 0.0578, 0.3279, 0.6411], ["H", "8f", 0.2377, 0.4333, 0.5944]], "relaxed_in": "r²SCAN+rVV10", "starting_structure": "a measured one from the Crystallography Open Database"}, "ground_state": {"method": "r²SCAN+rVV10", "program": "dft", "energy_above_hull_meV_per_atom": 204, "magnetic_order": "none"}, "notes_on_the_results": {"notes": ["Its energy isn't settled. With the atom put back, the supercell doesn't return to the crystal's state, but stays 5.70 eV above it. In a supercell of 126 atoms that repeats every 10.6 Å, the calculation gave 0.95 eV for the vacancy on N2, against N₂ molecules. Relaxed again without the vacancy, the supercell stays 5.70 eV above the undistorted crystal, so the vacancy is set against the undistorted one, with only 0.05 eV taken off for that. The cell's net moment changed by 1.00 μB. A lone vacancy's energy in this crystal may be very different, so nothing here counts as a value. A learned potential (PET-OMat) gave DFT its first guess."]}, "run_times": {"this_property": ["The learned potential PET-OMat, relaxations of a supercell with a vacancy (125 atoms, 4 defect positions): 6.6 min on 16 vCPUs (AMD EPYC).", "r²SCAN+rVV10 relaxation in a fixed cell, 5 runs (6 k-points): from 63 s (125 atoms, 15 steps) to 2.0 min (125 atoms, spin-polarised, 11 steps) on 16 vCPUs (AMD EPYC), summing to 7.4 min.", "r²SCAN+rVV10 single point, 8 runs: from 11 s (42 atoms, 54 k-points) to 1.7 min (125 atoms, 18 k-points, spin-polarised) on 16 vCPUs (AMD EPYC), summing to 6.2 min.", "r²SCAN+rVV10 single point (42 atoms, 18 k-points): 21 s on 4 vCPUs (AMD EPYC).", "Together these used 5.4 vCPU-hours.", "Its runs, timed or not, include those on the perfect crystal, but not any shared ones behind its element's energy."]}}